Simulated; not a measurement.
{"formula": "Bi2Ga4O9", "space_group": "Pbam", "property": "surface energy and band edges", "of": {"face": "(0 0 1)", "termination": "half a plane of Bi2O2, with 2 O at 1.44 Å beneath it as cut"}, "method": {"name": "r²SCAN on a slab, with HSE06 for the band edges that are marked so", "program": "dft", "known_error": "In our tests on ten faces, ionisation energies were on average 0.4 eV off in HSE06 and 0.8 in r²SCAN, and up to 1.1 and 1.7 too low (MgO), and seven faces' affinities 0.3 and 0.4 eV off on average, and up to 0.9 and 1.2; the surface energy is untested."}, "notes": ["The cut leaves half of one plane on each side, and a face that ends in a whole plane can have very different values.", "The slab is bare and stoichiometric. A learned potential (PET-OMat) chose its cut and starting positions, from which r²SCAN relaxed it, with its middle held. A reconstruction may have been missed.", "The remaining notes are on the crystal's structure and ground state.", "With spin–orbit coupling a gap in r²SCAN is usually too narrow, so it needn't be nearer the real one than the gap without."], "caution": "Some of these results are doubtful; see the notes after them.", "structure": {"cell": {"a": 7.965, "b": 8.311, "c": 5.906}, "sites": [["Bi", "4g", 0.1748, 0.3297, 0], ["Ga", "4e", 0, 0, 0.2582], ["Ga", "4h", 0.1492, 0.6632, 0.5], ["O", "2d", 0, 0.5, 0.5], ["O", "4g", 0.1473, 0.0685, 0], ["O", "4h", 0.1321, 0.0927, 0.5], ["O", "8i", 0.1301, 0.7929, 0.2433]], "relaxed_in": "r²SCAN", "starting_structure": "a calculated one from the Materials Project", "slab": {"atoms": 90, "thickness_A": 17.7, "surface_cell": {"a": 7.96, "b": 8.31, "gamma": 90.0}}}, "values": {"surface_energy_J_per_m2": 0.78, "ionisation_energy_eV": 5.39, "electron_affinity_eV": 1.96, "ionisation_energy_hse06_eV": 5.89, "electron_affinity_hse06_eV": 1.65, "gap_at_face_eV": 3.43, "tensile_surface_stress_averaged_over_directions_N_per_m": 0.2, "outer_atoms_move_out_from_slab_middle_A": {"Bi": -0.16, "O": 0.0}}, "ground_state": {"method": "r²SCAN", "program": "dft", "energy_above_hull_meV_per_atom": 0, "magnetic_order": "none"}, "notes_on_the_results": {"notes": ["Relaxed in a learned potential, the crystal itself gains a little by distorting, which may have lowered this surface energy by up to 0.03 J/m².", "The cut breaks 6.0 Bi–O (2.14 Å) and 6.0 Ga–O (2.01 Å) bonds per nm², besides 6.0 Bi–O (3.00 Å) contacts, for the two new faces together.", "The values leave out spin–orbit coupling, which takes the crystal's gap from 3.43 to 3.27 eV, and can move both band edges.", "The remaining notes are on the crystal's structure and ground state.", "The crystal's relaxation began in space group Pnma with 60 atoms in the primitive cell, and ended within 0.03 Å of the higher symmetry of space group Pbam.", "The ground state's band edges weren't searched for again with spin–orbit coupling, so its gap with that may be too wide.", "Without spin–orbit coupling, a wide gap in r²SCAN of an oxide of Bi is typically within about 10% of the measured edge of absorption."]}, "run_times": {"this_property": ["The learned potential PET-OMat, first guess at the structure, which DFT may not use (30 atoms): 8 s on 4 vCPUs (Intel Xeon).", "The learned potential PET-OMat, screening and relaxations of candidate slabs, 3 runs (at most 128 atoms): from 4.4 min (1 face) to 16 min (13 faces) on 16 vCPUs (AMD EPYC), summing to 25 min.", "r²SCAN relaxation in a fixed cell, 6 runs (cell with vacuum): from 24 s (60 atoms, 6 k-points, 6 steps) to 55 s (90 atoms, 6 k-points, 7 steps) on 16 vCPUs (AMD EPYC), summing to 3.9 min.", "r²SCAN single point, 7 runs (cell with vacuum): from 12 s (60 atoms, 4 k-points) to 43 s (90 atoms, 12 k-points) on 16 vCPUs (AMD EPYC), summing to 2.9 min.", "r²SCAN single point, 5 runs: from 17 s (30 atoms, 36 k-points) to 51 s (60 atoms, 6 k-points, cell with vacuum) on 4 vCPUs (AMD EPYC), summing to 2.6 min.", "r²SCAN single point with band energies, 3 runs (90 atoms, cell with vacuum): from 51 s (9 k-points, bands at 16 k-points) to 2.0 min (12 k-points, bands at 22 k-points) on 16 vCPUs (AMD EPYC), summing to 4.6 min.", "r²SCAN single point with band energies, 2 runs (30 atoms, bands at 1 k-point): 14 s (16 k-points) and 16 s (24 k-points) on 4 vCPUs (AMD EPYC).", "HSE06 single point with band energies (30 atoms, 16 k-points, bands at 2 k-points): 26 s on 16 vCPUs (AMD EPYC).", "HSE06 single point, 3 runs (60 atoms, cell with vacuum): from 81 s (4 k-points) to 1.8 min (6 k-points) on 16 vCPUs (AMD EPYC), summing to 4.9 min.", "Together these used 11 vCPU-hours.", "These runs were for 3 cuts of its faces together."]}}